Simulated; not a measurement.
{"what": "Modifying a surface, as before an etch: added Cl, on bare Pd(110)", "coverage": "2 Cl atoms in the cell, which is 2.3 per nm², or 1/4 for each (1×1) cell of the unreconstructed face", "series": "The coverage changes, through 1, 2, 4, 6, 8, 12 and 16 in the cell.", "method": "Plane-wave PAW DFT in our DFT code, with a smooth cutoff centred on 570 eV, a shifted 3×4 mesh, a dipole correction, and Gaussian smearing of 0.2 eV, extrapolated to zero. Slabs and gases were relaxed in r²SCAN+rVV10. RPBE and rev-vdW-DF2 are single points on the r²SCAN+rVV10 structures and lattice, and of those only rev-vdW-DF2 has dispersion. The cell keeps the untreated lattice, so a modified layer can be strained. Energies have no zero-point, thermal or spin–orbit terms, and none is a barrier. Each slab's energy had a search for lower electronic states, spin-polarised ones included. Each gas is the lowest of a few shapes, in each functional's own lowest spin, which needn't be the measured ground state.", "starting_surface": "Pd₆₄, over 85.6 Å². The slab was cut from the bulk crystal, with 8 atomic layers. The lowest 3 are held at the bulk's places.", "search": "Basin hopping with short anneals, on the learned potentials PET-MAD-XS and PET-MAD-S (1.6), which have no spin, tried 7,219 structures, with the added atoms on the surface, in its bonds and beneath it. The surface's own atoms could move, but none was added or lost. A structure didn't count if a molecule had come off, if two like added atoms had bonded, if one lay among the held atoms, or if it stood over 6 Å above the starting top. DFT calculated 12 of them and relaxed 8, with PET-MAD-S choosing the optimiser's steps. The lowest in this cell needn't be the real surface's form, nor one that it can reach.", "known_errors": "This kind's check against measurements passed for structures, and missed for energies and levels. In r²SCAN+rVV10, 25 bond lengths of adatoms on metals, Si and Ge were off by a mean 1.3% (0.03 Å), and the commonest site was right in all 30 layers, though for I on Ni(100) the lowest structure was a rebuilt one, and not the measured overlayer. It overbound H, O, Cl and I on metals by a mean 12% of the bond to the free atom (0.41 eV in 14 cases, against a mark of 8%), and by 28% in the four with a halogen. On those 14, rev-vdW-DF2 erred by 12% and RPBE by 5%. They take the lowest calculated coverage, which can be below the measured one. In r²SCAN+rVV10, eight changes of a work function, ionisation energy or electron affinity were off by a mean 38% (0.51 eV, against a mark of 25%), and 11 of 12 measured signs were right. The largest error was 87% (2.6 eV), for O on diamond, where the search found a rebuilt layer that the real surface needn't have. Against nine measured enthalpies of reactions among main-group gases, the bare electronic energies were off by a mean 2% (0.16 eV) in r²SCAN+rVV10, 8% in RPBE, 5% in rev-vdW-DF2 and 2% in HSE06. Against four of tungsten's fluorides, which also lack spin–orbit coupling, r²SCAN+rVV10 overbound by a mean 7% (0.9 eV). Removal energies haven't been checked against measurements, and aren't etch rates. They can jump by several eV between coverages, with how well the hole heals. Of about 1,600 whose remaining atoms another calculation also reached, a fifth were over 10% lower with the rest in its lowest known form. RPBE's removal energies can be far below the others'. In one test each on Si, TiN and HfO₂, relaxing the slabs in RPBE at its own volume raised them by 1, 5 and 19% (up to 0.65 eV), which closed under a fifth of that difference. A second search, twice as hard and from another seed, ended over 0.05 eV a cell above or below the first in 3 of 78 plain overlayers, and in 33 of 76 rebuilt layers. Those 33 differed by a median 3% of the mean reaction energy (0.04 eV), and four by over 10%. On the same structures and one k-point, VASP differed from our DFT code by a mean 0.7% in both 173 reaction energies (0.01 eV) and 100 removal energies (0.03 eV).", "doubts": ["Some of these results are doubtful; see the notes after them."], "lowest_structure_in_r²SCAN+rVV10": "The added atoms lie on the surface, and break none of its back bonds.", "reaction_energies_eV (negative is downhill)": [{"reaction": "1/2 Cl₂(g) → Cl(surface)", "mean_from_the_starting_surface": {"r²SCAN+rVV10": -2.19, "RPBE": -1.51, "rev-vdW-DF2": -1.94}, "methods_on_its_sign": "they agree", "mean_from_1_to_2_in_the_cell": {"r²SCAN+rVV10": -2.18, "RPBE": -1.47, "rev-vdW-DF2": -1.92}}, {"reaction": "Cl(g) → Cl(surface)", "mean_from_the_starting_surface": {"r²SCAN+rVV10": -3.5, "RPBE": -2.8, "rev-vdW-DF2": -3.36}, "methods_on_its_sign": "they agree"}, {"reaction": "HCl(g) → Cl(surface) + 1/2 H₂(g)", "mean_from_the_starting_surface": {"r²SCAN+rVV10": -1.23, "RPBE": -0.6, "rev-vdW-DF2": -1.08}, "methods_on_its_sign": "they agree"}], "taking_off_an_atom": {"about": "The energy to take one atom of the surface into the gas, alone or with ligands from within 5 Å. PET-MAD-S ranked up to 12 unlike atoms that have enough within that reach, mostly with only their own and the nearest others, and DFT relaxed what the easiest of those left behind. That had no further search, so each value is an upper bound on its reaction's energy in this cell. A lone atom was taken from a modified site. Bonds and moves are net changes, since a like atom can drop into the hole. Only these products were tried.", "from_this_surface": [{"leaves_as": "Pd(g)", "its_unpaired_electrons_in_r²SCAN+rVV10": 0, "energy_eV": {"r²SCAN+rVV10": 4.76, "RPBE": 3.24, "rev-vdW-DF2": 4.27}, "methods_on_the_sign": "they agree", "bonds_cut": {"Pd–Pd": 7, "Pd–Cl": 1}, "net_bonds_gained_by_the_rest": {"Pd–Cl": 1}, "atoms_tried": 1, "largest_move_of_the_rest_Å": 2.15, "doubts": ["Some of these results are doubtful; see the notes after them."], "notes_on_the_results": {"doubts": ["It's magnetic in r²SCAN+rVV10 (26.0 μB over all atoms) but hardly or not at all in RPBE, so that may be r²SCAN's known excess of magnetism.", "In r²SCAN+rVV10 the program warned of: unconfirmed state.", "In RPBE the program warned of: unconfirmed state.", "In rev-vdW-DF2 the program warned of: unconfirmed state."]}}, {"leaves_as": "PdCl₂(g)", "its_unpaired_electrons_in_r²SCAN+rVV10": 2, "energy_eV": {"r²SCAN+rVV10": 5.64, "RPBE": 3.48, "rev-vdW-DF2": 5.09}, "methods_on_the_sign": "they agree", "bonds_cut": {"Pd–Pd": 7, "Pd–Cl": 4}, "its_ligands": "It had none of its 2 ligands, and took 2 from other atoms.", "atoms_tried": 2, "largest_move_of_the_rest_Å": 0.14, "doubts": ["Some of these results are doubtful; see the notes after them."], "notes_on_the_results": {"doubts": ["It's magnetic in r²SCAN+rVV10 (25.8 μB over all atoms) but hardly or not at all in RPBE, so that may be r²SCAN's known excess of magnetism.", "In r²SCAN+rVV10 the program warned of: unconfirmed state.", "In RPBE the program warned of: unconfirmed state.", "In rev-vdW-DF2 the program warned of: unconfirmed state."]}}], "from_the_starting_surface": [{"leaves_as": "Pd(g)", "its_unpaired_electrons_in_r²SCAN+rVV10": 0, "energy_eV": {"r²SCAN+rVV10": 4.77, "RPBE": 3.22, "rev-vdW-DF2": 4.26}, "methods_on_the_sign": "they agree", "bonds_cut": {"Pd–Pd": 7}, "atoms_tried": 3, "largest_move_of_the_rest_Å": 0.07, "doubts": ["Some of these results are doubtful; see the notes after them."], "notes_on_the_results": {"doubts": ["It's magnetic in r²SCAN+rVV10 (25.8 μB over all atoms) but hardly or not at all in RPBE, so that may be r²SCAN's known excess of magnetism.", "In r²SCAN+rVV10 the program warned of: unconfirmed state.", "In RPBE the program warned of: unconfirmed state.", "In rev-vdW-DF2 the program warned of: unconfirmed state."]}}]}, "the_modified_layer": {"about": "All in r²SCAN+rVV10, as means over each group. For the surface's own atoms, two numbers are the values before and after the modification. Bonds are judged by distance. A back bond joins two of the starting surface's atoms, other than H and terminal groups, and counts as broken once it's 25% longer or another atom has gone into it. ICOHP (more negative for a stronger covalent bond, and not a bond energy) and the bond order ICOBI come from our DFT code's own, still provisional projection, and compare only between bonds of the same elements. Bader's charges are left out where their basins are in doubt. Löwdin's depend on the projection, and show only trends.", "added_atoms": [{"atoms": "2 Cl, bonded to 2 Pd", "height_over_those_Å": 1.54, "Bader_charge_e": -0.45, "Löwdin_charge_e": -0.35, "Cl–Pd": {"length_Å": 2.412, "ICOHP_eV": -1.88, "ICOBI": 0.28}}], "lowest_and_highest_added_atom_over_the_starting_top_Å": [1.61, 1.62], "mean_distance_to_the_nearest_like_added_atom_Å": {"Cl": 6.69}, "the_surface's_atoms": [{"atoms": "4 Pd, bonded to 1 Cl of the added atoms", "rise_Å": 0.08, "Bader_charge_e": [-0.02, 0.12], "change_of_Löwdin_charge_e": 0.13, "size_of_the_Hirshfeld_moment_μB": [0.42, 0.37], "back_bonds_an_atom": {"before": 7.0, "kept": 7.0}, "kept_back_bonds": {"to": "Pd", "length_Å": [2.707, 2.741], "ICOHP_eV": [-0.99, -0.92], "ICOBI": [0.198, 0.179]}}], "broken_back_bonds_in_the_cell": 0, "the_cell's_net_and_summed_absolute_moments_μB": {"before": [26.63, 26.7], "after": [26.64, 26.7]}}, "levels_eV": {"work_function_before_and_after": {"r²SCAN+rVV10": [4.75, 5.48], "RPBE": [4.56, 5.23], "rev-vdW-DF2": [5.04, 5.63]}, "its_change": {"r²SCAN+rVV10": 0.74, "RPBE": 0.67, "rev-vdW-DF2": 0.59}}, "other_structures": {"others_that_r²SCAN+rVV10_relaxed_to_within_0.01_to_0.2_eV_a_cell": 4, "some_with_other_sites_or_bonds (which needn't be the next lowest)": [{"r²SCAN+rVV10_energy_above_this_one_eV_a_cell": 0.17, "added_atoms": "2 Cl bonded to 5 Pd. Broken bonds of the surface's own: 0."}, {"r²SCAN+rVV10_energy_above_this_one_eV_a_cell": 0.43, "added_atoms": "2 Cl bonded to 3 Pd. Broken bonds of the surface's own: 7. New ones: 2."}]}, "structure": {"about": "Relaxed in r²SCAN+rVV10, in Cartesian Å, and without its 40 deepest atoms.", "cell": [[11.004, 0.0, 0.0], [0.0, 7.781, 0.0], [0.0, 0.0, 29.0]], "added": ["Cl 8.25 5.83 13.17", "Cl 2.69 1.94 13.17"], "others": ["Pd 8.24 7.69 11.63", "Pd 8.24 3.98 11.63", "Pd 2.74 0.09 11.63", "Pd 2.74 3.80 11.63", "Pd 5.50 3.89 11.56", "Pd 5.49 7.78 11.56", "Pd 11.00 7.78 11.56", "Pd 11.00 3.89 11.56", "Pd 4.09 5.83 10.35", "Pd 6.90 1.94 10.35", "Pd 9.59 1.94 10.34", "Pd 1.40 5.83 10.34", "Pd 4.15 1.94 10.23", "Pd 9.65 5.83 10.23", "Pd 6.84 5.83 10.23", "Pd 1.34 1.94 10.22", "Pd 8.25 0.01 8.90", "Pd 8.25 3.88 8.90", "Pd 2.74 3.90 8.90", "Pd 2.74 7.77 8.90", "Pd 5.49 3.89 8.88", "Pd 5.49 7.78 8.88", "Pd 11.00 3.89 8.88", "Pd 11.00 7.78 8.88"]}, "notes_on_the_results": {"doubts": ["It's magnetic in r²SCAN+rVV10 (26.7 μB over all atoms) but hardly or not at all in RPBE, so that may be r²SCAN's known excess of magnetism.", "In r²SCAN+rVV10 the program warned of: unconfirmed state.", "In RPBE the program warned of: unconfirmed state.", "In rev-vdW-DF2 the program warned of: unconfirmed state.", "Of the starting surface: It's magnetic in r²SCAN+rVV10 (26.7 μB over all atoms) but hardly or not at all in RPBE, so that may be r²SCAN's known excess of magnetism.", "Of the starting surface: In r²SCAN+rVV10 the program warned of: unconfirmed state.", "Of the starting surface: In RPBE the program warned of: unconfirmed state.", "Of the starting surface: In rev-vdW-DF2 the program warned of: unconfirmed state."]}, "run_times": ["r²SCAN+rVV10 relaxation of the starting surface in our DFT code, with other functionals' single points (64 atoms): 3,912 s on 16 vCPUs (AMD EPYC).", "r²SCAN+rVV10 relaxations of a gas in our DFT code, with other functionals' single points, 6 runs (1 to 3 atoms): 29 to 2,171 s each on 8 vCPUs (AMD EPYC).", "relaxations with the treatment undone, on the learned potential PET-MAD-S (1.6): 21 s on 32 vCPUs (AMD EPYC).", "r²SCAN+rVV10 relaxations of the surfaces that products leave behind, in our DFT code, with other functionals' single points, 2 runs (63 to 65 atoms): 1,383 to 3,321 s each on 32 vCPUs (AMD EPYC).", "basin hopping on the learned potentials PET-MAD-XS and PET-MAD-S (1.6), 2 runs (66 atoms): 573 to 885 s each on 16 vCPUs (AMD EPYC, Intel Xeon).", "r²SCAN+rVV10 relaxations of a coverage's candidates in our DFT code, with other functionals' single points (66 atoms): 7,170 s on 32 vCPUs (AMD EPYC)."]}